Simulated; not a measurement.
{"formula": "HoVO3", "space_group": "P2_1/c", "property": "electric field gradients and quadrupole couplings", "method": {"name": "r²SCAN+U (U = 1 eV on V)", "program": "our DFT code", "known_error": "In our tests on 74 crystals, none a known magnet or with a U, 83 quadrupole couplings lay typically 10% from the measured ones, but small ones can be far off, and in four salts with nearly degenerate d orbitals Fe's Mössbauer splittings were mostly 1.6 to 3 times too large."}, "notes": ["The gradients are for atoms at rest. Vzz is the tensor's principal value of largest size. A coupling is the size of eQVzz/h, for the isotope's tabulated quadrupole moment Q (Stone, IAEA, INDC(NDS)-0833, 2021). A site's number counts its element's sites in the structure's order.", "The gradients are those of the magnetic state, whose order, uneven filling of the orbitals or slight distortion can give a site a gradient or an asymmetry that the structure's symmetry forbids. Where it makes a site's atoms differ, the largest is given. An NQR line leaves out the hyperfine field of that order, which would split it.", "Any hyperfine field from the 4f moments of Ho is left out.", "The remaining notes are on the crystal's structure and ground state.", "Ho is calculated as trivalent, with its 4f electrons held in the core, so their moment and levels are left out. Its PAW file is pslibrary's, regenerated with an added f projector that was set by agreement with VASP.", "In our tests on oxides, the gap in r²SCAN with a U missed measured ones by 0.5 eV on average, and was about as often too wide as too narrow.", "r²SCAN+U can choose the wrong magnetic order, or give one to a crystal that really has none.", "With a U, an order of the d orbitals can distort a crystal far more than it really does."], "caution": "The crystal's structure or ground state is in some doubt; see the notes after the results.", "structure": {"cell": {"a": 7.498, "b": 5.249, "c": 5.638, "beta": 90.06}, "sites": [["Ho", "4e", 0.2501, 0.0228, 0.4273], ["V", "2a", 0, 0, 0], ["V", "2b", 0.5, 0, 0], ["O", "4e", 0.0578, 0.1941, 0.6889], ["O", "4e", 0.2502, 0.6157, 0.541], ["O", "4e", 0.4402, 0.1837, 0.7005]], "relaxed_in": "r²SCAN+U (U = 1 eV on V)", "starting_structure": "a measured one from the Crystallography Open Database"}, "values": {"sites": {"Ho": {"Vzz_1e21_V_per_m2": null}, "V1": {"Vzz_1e21_V_per_m2": -6.75, "asymmetry": 0.3, "Vzz_axis": "towards a neighbouring O", "isotope": "51V", "quadrupole_coupling_size_MHz": 8.48, "highest_NQR_line_MHz": 1.8}, "V2": {"Vzz_1e21_V_per_m2": -7.71, "asymmetry": 0.21, "Vzz_axis": "at 72° to its shortest bond (to O)", "isotope": "51V", "quadrupole_coupling_size_MHz": 9.7, "highest_NQR_line_MHz": 2.07}, "O1": {"Vzz_1e21_V_per_m2": null, "asymmetry": null, "isotope": "17O", "quadrupole_coupling_size_MHz": null, "highest_NQR_line_MHz": null}, "O2": {"Vzz_1e21_V_per_m2": null, "asymmetry": null, "isotope": "17O", "quadrupole_coupling_size_MHz": null, "highest_NQR_line_MHz": null}, "O3": {"Vzz_1e21_V_per_m2": null, "asymmetry": null, "isotope": "17O", "quadrupole_coupling_size_MHz": null, "highest_NQR_line_MHz": null}}}, "ground_state": {"method": "r²SCAN+U", "program": "our DFT code", "energy_above_hull_meV_per_atom": 0, "magnetic_order_without_4f_moments": "antiferromagnetic"}, "notes_on_the_results": {"notes": ["In 10²¹ V/m², Vzz comes out as −15.7 (asymmetry 0.34) at Ho. That isn't given as a value, since the 4f electrons are frozen as a round shell, which leaves out their own gradient.", "By Löwdin's projections, V1's d orbitals hold 3.31 electrons, and dxy + dx²−y² − (dxz + dyz)/2 − dz² is −0.67, with z along the axis of Vzz; V2's d orbitals hold 3.31 electrons, and dxy + dx²−y² − (dxz + dyz)/2 − dz² is −0.67, with z along the axis of Vzz. These counts move charge from anions to cations, so they compare only between sites with like neighbours, and to about 0.03 electron. A positive imbalance makes Vzz more positive, but uneven p orbitals, which aren't counted, often outweigh it.", "The remaining notes are on the crystal's structure and ground state.", "The crystal's structure is within 0.1 Å of space group Pnma.", "The crystal's relaxation began in space group Pnma with 20 atoms in the primitive cell, and didn't keep that symmetry.", "The electrons with a U may settle in several states, and this is the lowest that a search found in this cell."]}, "run_times": {"this_property": ["Our DFT code, r²SCAN+U single point with electric field gradients (20 atoms, 180 k-points, spin-polarised): 93 s on 16 vCPUs (Intel Xeon).", "Our DFT code, r²SCAN+U single point (20 atoms, 180 k-points, spin-polarised): 98 s on 16 vCPUs (Intel Xeon).", "Together these used 51 vCPU-minutes."]}}